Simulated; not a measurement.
{"film": "amorphous In–Ga oxide (In:Ga = 1:5)", "defect": "one added H", "method": "Plane-wave PAW DFT in VASP 6.6.1, with the potentials In_d, Ga_d_GW, Zn, O and H, at 450 eV, in a periodic amorphous cell of about 72 metal atoms, made self-consistent at the one k-point (¼, ¼, ¼). Each run begins with a rough one in PBEsol, which in a charged cell gives a BRMIX warning, as it starts from neutral atoms. Every run is a single point at a structure that r²SCAN relaxed in our DFT code, in a cell that a learned potential had quenched. A defect's structure is a minimum from a search about one site. It needn't be the lowest there, nor its charge the stable one. The cell has one defect for about 100 O, and a uniform background cancels any charge. Its O are matched to the perfect film's by the least movement, which also names any vacant site, and a distance from the defect is from the nearest of that site and its H. r²SCAN and LAK are meta-GGAs, and HSE06 is a screened hybrid. A shift is a core electron's binding energy, as XPS sees it, less its element's mean in the perfect cell. An initial-state shift has no hole, and is that of the depth of r²SCAN's 1s level, for the metals too. A shift with the hole comes from the cost in total energy of taking an electron from one atom's O 1s, In 3d, Ga 2p or Zn 2p shell and out of the cell, while the valence electrons relax, without spin, and the atoms and the other core electrons are held. That cost less the 1s level's depth is set against its mean over eight O, or two atoms of that metal, drawn at random from the perfect cell, and the difference is added to the initial-state shift. A defect's cell is aligned with the perfect one on the levels of the half of the atoms that lie furthest from the defect. The atoms described are any hydroxyl's O, the nearest metal to any H on metal and, where electrons are trapped, the nearby metal or pair of metals whose spheres gain most s electrons in r²SCAN. Beside an H, those must also match the metals that hold the electrons in our DFT code. If that leaves no O or no metal, the most changed one is added, which is that within 4 Å whose 1s level the defect moves most, up or down. In, Ga and Zn count as bonded to O within 2.65, 2.35 and 2.5 Å, and to H within 2.45, 2.2 and 2.25, and H to O within 1.3.", "film's_making": "The film is modelled by 8 cubic, periodic and stoichiometric cells of 180 atoms, with no surface and no hydrogen of their own. A learned potential cooled each from a melt, at 10 K/ps from 1,900 to 700 K, at no pressure. r²SCAN relaxed the cells to zero pressure, though a cube keeps a shear stress of about 1 GPa, and aged them: it put a vacancy (neutral, and +2) or a proton at each O, or a hydride beside each metal atom, relaxed, undid that and relaxed again, and kept any form that was over 0.04 eV lower with no O–O or metal–metal bond. A wider search can still find lower ones. A sputtered or ALD film isn't made so, and its structure may differ.", "known_errors": "An initial-state shift can have the wrong sign beside a defect: in our first 450 or so defects, r²SCAN's hole added 0.4 to 1.0 eV at a hydroxyl, and took 0.3 to 1.0 eV from a metal with trapped electrons, 0.2 ± 0.1 from a hydride's metal and 0.1 ± 0.2 from an O beside a vacancy. Beside a charged defect that was alone, with no free carriers, the shifts would be roughly 0.2 eV higher for each positive charge and lower for each negative one, which can be 100% of them, and that isn't added. The few drawn atoms leave the zero of the shifts with a hole unsure by about 0.04 eV, or 8% of a shift of 0.5 eV. In five defects' cells, a cutoff of 600 eV or four k-points moved r²SCAN's shifts by at most 0.01 eV, or 2% of their mean size. Between gases, such shifts were within about 5% of those of PySCF with all electrons, though each metal had only two or three gases. No larger cell was tried, and no second code has repeated a film.", "lab_check": "Against hydroxyls' measured O 1s shifts in eight crystalline hydroxides and oxyhydroxides, r²SCAN's were 14% (0.16 eV) off on average, mostly too small, which passes our bar of 25%. LAK's and HSE06's were 12% off. In amorphous InGaZnO₄, ZnGa₂O₄ and ZnAl₂O₄, seven separations of O 1s from a metal's line, less the same in that metal's own oxide, were 92% (0.23 eV) off in r²SCAN, which misses that bar, though the sources themselves scatter by 0.1 to 0.3 eV. The shifts of metal–metal bonds in GaSe and InSe had the right sign and were 33% too small, but are too few for a test. No shift at a vacancy or a hydride was checked.", "series": "XPS shifts: added H atoms in amorphous In–Ga oxide (In:Ga = 1:5)", "cell": {"name": "cell 3, site 151", "atoms_with_no_defect": "In12 Ga60 O108", "side_Å": 13.06, "film's_density_g/cm³": 5.5}, "charge": "−1", "hydrogen_is": "H on metal", "atoms_within_4_Å_of_the_defect_or_described_below,_by_their_numbers_in_this_cell,_xyz_in_Å": "H 180: 0.00 0.00 0.00; Ga 29: -1.25 0.62 -0.64; Ga 38: 1.37 -0.19 1.80; O 118: 0.56 -1.84 1.55; O 133: 2.26 0.86 0.61; O 127: -0.91 -0.13 -2.38; O 131: -1.26 2.00 1.00; O 99: 2.03 -1.11 -1.54; Ga 68: 0.93 -0.24 -2.71; O 82: -1.89 -1.10 2.00; O 151: -3.02 0.11 -0.36; O 85: 0.23 0.68 3.04; O 116: -1.64 2.29 -1.54; Ga 66: 3.07 0.52 -1.03; In 10: -1.83 0.84 2.76; O 105: 2.10 1.28 -2.53; Ga 21: -0.16 3.27 1.88; Ga 53: -3.47 -1.17 1.08; O 179: 1.13 3.60 0.60; O 150: -1.30 -3.07 -1.89; Ga 57: -0.81 -2.48 2.83; Ga 44: 1.40 -3.44 1.24", "about_this_form": ["This form came from a search for H on metal, which usually isn't the lowest at this charge: in r²SCAN a hydroxyl beside a metal–metal bond is often lower."], "atoms": [{"line": "O 1s of atom 116", "is": "the most changed O within 4 Å", "neighbours_(and_how_many_O_each_metal_has)": "Ga at 1.80 Å (4 O), Ga at 1.93 Å (5 O), Ga at 1.93 Å (4 O)", "from_the_defect_Å": 3.21, "in_the_perfect_film": "Ga at 1.81 Å (4 O), Ga at 1.90 Å (4 O), Ga at 1.94 Å (5 O)", "moved_from_there_Å": 0.36, "initial-state_shift_in_r²SCAN_eV": 0.15, "of_which_the_change_from_the_perfect_film_eV": -0.47, "shift_with_the_hole_eV": {"r²SCAN": 0.24, "LAK": 0.25, "HSE06": 0.26}}, {"line": "Ga 2p of atom 29", "is": "the nearest metal to an H on metal", "neighbours": "O at 1.86, 1.92, 1.93 and 2.15 Å; H at 1.54 Å; nearest metal Ga at 3.04 Å", "from_the_defect_Å": 1.54, "in_the_perfect_film": "O at 1.81, 1.83, 1.84 and 1.90 Å; nearest metal Ga at 3.04 Å", "moved_from_there_Å": 0.36, "initial-state_shift_in_r²SCAN_eV": -0.37, "of_which_the_change_from_the_perfect_film_eV": -0.51, "shift_with_the_hole_eV": {"r²SCAN": -0.45, "LAK": -0.48, "HSE06": -0.49}}], "other_atoms_within_4_Å": {"columns": "the atom (and its neighbours), its distance from the defect in Å, its initial-state shift in r²SCAN, and the change in that from the perfect film, in eV", "rows": ["Ga 38 (4 O) 2.27 -0.07 0.09", "O 118 (Ga3) 2.47 -0.33 0.01", "O 133 (Ga3) 2.50 -0.18 0.02", "O 127 (InGa2) 2.55 -0.12 -0.38", "O 131 (InGa3, was InGa2) 2.57 0.08 -0.18", "O 99 (InGa2) 2.78 -0.51 0.03", "Ga 68 (4 O) 2.87 -0.06 -0.03", "O 82 (InGa2) 2.96 -0.33 0.00", "O 151 (Ga3) 3.05 -0.11 -0.14", "O 85 (InGa2) 3.12 -0.02 0.10", "Ga 66 (5 O) 3.28 -0.12 0.06", "In 10 (5 O) 3.42 0.03 0.24", "O 105 (Ga3) 3.53 0.57 0.01", "Ga 21 (4 O) 3.77 0.48 0.11", "Ga 53 (5 O) 3.82 -0.20 0.04", "O 179 (InGa2) 3.82 0.38 0.09", "O 150 (InGa2) 3.84 0.29 -0.08", "Ga 57 (5 O) 3.84 0.08 0.06", "Ga 44 (4 O) 3.91 -0.15 0.00"]}, "initial-state_shifts_in_r²SCAN_of_the_cell's_108_O": {"mean_change_from_the_perfect_film_of_the_12_within_4_Å_eV": -0.08, "greatest_eV": {"here": 0.92, "at_the_same_sites_in_the_perfect_film": 0.94}, "number_over_+0.8_eV": {"here": 2, "at_the_same_sites_in_the_perfect_film": 2}}, "rough_addition_to_the_shifts_beside_the_defect_if_it_were_alone,_with_no_background_or_free_carriers,_as_a_point_charge_in_the_film's_calculated_static_permittivity_eV": -0.22, "mean_seconds_for_one_hole_on_16_vCPUs,_with_the_last_two_starting_from_r²SCAN's_orbitals": {"the start in PBEsol": 218, "r²SCAN": 340, "LAK": 378, "HSE06": 2321}, "run_times": ["r²SCAN ground state, with core levels and field gradients, in VASP, 2 runs (180 to 181 atoms): 580 to 642 s each on 16 vCPUs (Intel Xeon).", "single points with a core hole in r²SCAN, then LAK, then HSE06, in VASP, 2 runs (181 atoms): 2,600 to 3,915 s each on 16 vCPUs (AMD EPYC).", "LAK ground state, with core levels and field gradients, in VASP (181 atoms): 919 s on 16 vCPUs (Intel Xeon).", "HSE06 ground state, with core levels and field gradients, in VASP (181 atoms): 3,161 s on 16 vCPUs (AMD EPYC)."]}